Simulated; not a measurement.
{"formula": "MoPt9Sn2", "space_group": "P4/mmm", "property": "magnetocrystalline anisotropy and orbital moments", "method": {"name": "r²SCAN with spin–orbit coupling, in the projected form, by second variation, summed by tetrahedra", "program": "dft", "known_error": "On 20 ferromagnetic metals in our tests, given their measured structures and orders, it had the measured easy direction for 16 and the anisotropy constant within a factor of two for 10, but another order can reverse its sign. r²SCAN has no unique form for spins that can tilt. On 60 random magnets with small cells, in the DFT code but with smearing, older PAW data and coarser k-meshes, the spin–orbit part in its multicollinear form, which we trust less, differed from the projected form's by a median of 21%, and had the other sign for 6. In the projected form, second variation came within 10% of self-consistent runs for 56 of the 58 of those that had both."}, "notes": ["The anisotropy is for 0 K, and includes the dipolar energy. We haven't tested the orbital moments against measurements.", "An element's sites are numbered as they come in the structure.", "The remaining notes are on the crystal's structure and ground state.", "r²SCAN can give a metal moments that are too large, or that the real one lacks, and can choose the wrong order."], "caution": "Some of these results are doubtful; see the notes after them.", "values": {"anisotropy_constant_MJ_per_m3": -0.26, "anisotropy_energy_meV_per_magnetic_atom": -0.31, "easy_plane_at_right_angles_to": "c", "direction_is_clear_of_the_k_point_error": true, "spin_magnetisation_T": 0.09, "orbital_moments_μB": {"spins along c": {"Mo": 0.026, "Pt1": -0.023, "Pt2": 0.003, "Pt3": -0.005, "Pt4": -0.002}, "spins along a": {"Mo": 0.056, "Pt1": -0.01, "Pt2": -0.001, "Pt3": 0.002, "Pt4": -0.008}}}, "structure": {"cell": {"a": 3.991, "c": 12.065}, "sites": [["Mo", "1a", 0, 0, 0], ["Pt", "1c", 0.5, 0.5, 0], ["Pt", "2e", 0, 0.5, 0.5], ["Pt", "2h", 0.5, 0.5, 0.3292], ["Pt", "4i", 0, 0.5, 0.1583], ["Sn", "2g", 0, 0, 0.333]], "relaxed_in": "r²SCAN", "starting_structure": "a calculated one from the Alexandria database"}, "ground_state": {"method": "r²SCAN", "program": "dft", "energy_above_hull_meV_per_atom": 54, "magnetic_order": "ferromagnetic", "kind_of_order_is_decided_in_this_method": false}, "notes_on_the_results": {"notes": ["Spin–orbit coupling is added to the collinear state by second variation. In r²SCAN the spin moments within atomic spheres are Mo 1.10, Pt1 0.04, Pt4 0.03 μB.", "The spins lie in the plane at right angles to c. Along c they cost 0.308 meV per magnetic atom more, so K = −0.257 MJ/m³, to within about 0.070 from the k-points and how they are summed. Within the plane, a is easier than [110] by 0.086 meV per magnetic atom.", "In meV per magnetic atom, the energy along a less that along c is made of −0.181 from spin–orbit coupling in second variation with smearing, −0.120 from removing the smearing and −0.007 from the dipolar fields between the atoms (without a sample's shape). Half the change in each element's spin–orbit energy is Mo +0.682, Pt −1.381, Sn +0.037. That splits what two elements cause together equally between them, and would add up to the first part if second order were exact. Here the shares add up to −0.662, which is far from it, so they are at best a rough guide to which element causes the anisotropy.", "Orbital moments are means over a site's atoms, projected on orthogonalised (Löwdin) atomic orbitals, in second variation, and positive where parallel to the atom's spin.", "The anisotropy field 2|K|/M would be 7.1 T, but no field, magnetic hardness or energy product is given as a value where μ₀M is under 0.2 T.", "The elements' parts add up to far more than the first part, as second order isn't enough, so second variation may be far off a self-consistent result.", "The dipolar part is summed over the spin density of the run without spin–orbit coupling. It leaves out each atom's field on itself, taking an atom to be all the points that lie nearest to it. With touching spheres as the atoms, it would be −0.006 meV per magnetic atom, in place of −0.007.", "In its projected form, r²SCAN sees the spin density only along the direction that is being tested, so a tilt of the spins away from that direction has no exchange field.", "By the DFT code's own check, second variation's spin–orbit part may be off even in sign, through terms of higher order in the coupling or too coarse a k-mesh.", "The finest k-mesh has 5,400 points. The directions' energies are summed on it by tetrahedra, which have no smearing but converge more slowly with the k-mesh. The density, the spin and orbital moments and the elements' shares have a Gaussian smearing of 0.1 eV. The PAW data and the cutoff, of 627 eV, are the defaults of the DFT code.", "The remaining notes are on the crystal's structure and ground state.", "The magnetic order is undecided, since the lowest states are too close to rank with confidence."]}, "run_times": {"this_property": ["r²SCAN single point (12 atoms, 200 k-points, spin-polarised): 55 s on 4 vCPUs (Intel Xeon).", "NumPy and SciPy, dipolar sum over the spin density: 16 s on 4 vCPUs (Intel Xeon).", "r²SCAN single point with force-theorem magnetic anisotropy, continued from the converged state, 2 runs (12 atoms, 200 k-points, spin-polarised): 12 min (1,600-point k-mesh for the non-self-consistent bands) and 24 min (5,400-point k-mesh for the non-self-consistent bands) on 4 vCPUs (Intel Xeon).", "Together these used 2.5 vCPU-hours."]}}